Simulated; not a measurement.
{"formula": "CaInAlS4", "space_group": "Cmcm", "property": "refractive index and optical absorption", "method": {"name": "r²SCAN by independent particles, moved to HSE06's gap, without excitons, local fields, phonons or spin–orbit coupling", "program": "dft", "known_error": "In our tests on 54 crystals with direct gaps over 1.2 eV, it missed the refractive index measured below the gap by 3% on average, while Abbe numbers were about a quarter too high, and absorption near the edge was often only half the measured."}, "notes": ["The onsets share the error of HSE06's gap. In our tests on 150 semiconductors to which it gave 1 to 4 eV, HSE06 missed the measured gap by 0.3 eV on average, and was up to about 1 eV too narrow in ionic ones.", "The remaining notes are on the crystal's structure and ground state.", "The gap in r²SCAN is typically 20 to 30% too narrow, by our tests."], "values": {"refractive_index_at_long_wavelengths": 2.17, "electronic_permittivity": 4.71, "refractive_index_at_589_nm": 2.26, "refractive_index_at_589_nm_by_polarisation": {"along a": 2.18, "along b": 2.29, "along c": 2.3}, "birefringence_at_long_wavelengths": 0.101, "birefringence_at_589_nm": 0.115, "abbe_number": null, "onset_of_direct_absorption_at_1_per_μm_eV": 3.22, "onset_above_band_gap_eV": 0.68, "onset_of_direct_absorption_at_10_per_μm_eV": 4.33, "direct_absorption_at_589_nm_per_μm": 0, "efficiency_of_an_ideal_solar_cell_0.5_μm_thick_by_direct_absorption_percent": 3.8}, "structure": {"cell": {"a": 7.555, "b": 11.586, "c": 7.733}, "sites": [["Ca", "4a", 0, 0, 0], ["In", "4c", 0, 0.3543, 0.25], ["Al", "4c", 0, 0.6413, 0.25], ["S", "8f", 0, 0.242, 0.5186], ["S", "8g", 0.2287, 0.5123, 0.25]], "relaxed_in": "r²SCAN", "starting_structure": "a calculated one from the Alexandria database"}, "ground_state": {"method": "r²SCAN", "program": "dft", "energy_above_hull_meV_per_atom": 35, "magnetic_order": "none"}, "notes_on_the_results": {"notes": ["Every transition is moved up by 0.62 eV, which makes the least direct gap 2.54 eV, as in HSE06. That is also its band gap.", "The transition across r²SCAN's least direct gap, at Γ, is forbidden or nearly so: its Kane energy 2|p|²/m is under 0.01 eV. The first transition at that point whose mean Kane energy is 1 eV or more lies 1.07 eV higher.", "Direct absorption that is under 1 per μm, but can still matter in a thick piece, begins at the least direct gap of 2.54 eV.", "Some polarisation reaches 1 per μm at 2.81 eV, and at 3.59 eV all of them do, a spread of 0.79 eV. By axis, it is first reached at 2.81 eV along a, 3.59 eV along b and 3.25 eV along c.", "Up to 10 eV, the mean ε₂, smoothed, has peaks of 5.9 at 5.6 eV and 7.8 at 7.7 eV.", "The mean index rises by 0.0742 from 656 to 486 nm, for an Abbe number of 17.0, which doesn't count, since the crystal absorbs at or near those wavelengths.", "Sunlight (AM1.5G) offers 5.7 mA/cm² above the band gap of 2.54 eV, of which a film 500 nm thick on a mirror, with no reflection at its front, absorbs 1.9. With only the radiative loss of a perfect absorber with that gap, a film's efficiency would be 3.8%."]}, "run_times": {"this_property": ["HSE06 single point with band energies (14 atoms, 36 k-points, bands at 2 k-points): 30 s on 16 vCPUs (AMD EPYC).", "r²SCAN single point with independent-particle optics, 2 runs (14 atoms, 48 k-points): 11 s (1 k-point for the optics, 35 empty bands) and 3.3 min (73 empty bands) on 4 vCPUs (AMD EPYC).", "Together these used 22 vCPU-minutes."]}}